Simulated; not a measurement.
{"fragment": "CCHCHC", "formula": "C4H2", "face": "γ-TiAl(110)", "about": "Part of a network of reactions for the thermal atomic layer deposition of TiAl on itself. The slab was cut from the crystal at rev-vdW-DF2's lattice (a = 2.808, c = 4.064 Å), and is 8.4 Å thick, with its lowest 57% of atoms held and Al outermost. Its indices are those of the usual four-atom cell, whose a is √2 times that one. In rev-vdW-DF2 it had the lowest surface energy, by only 1 to 3%, of 8 endings of 5 low-index faces that aren't polar, each in its smallest cell, at chemical potentials midway between those of the film's equilibria with its two neighbouring solids. In rev-vdW-DF2's tests of this slab with Cl, CO and an adatom, a finer k-mesh than the energies' moved an energy of adsorption by up to 0.02 eV (1.3%), a wider cell (where the site was the same) by 0.02 eV (1.4%), and more held layers by 0.09 eV (6.0%), where the percentages are of those energies' mean size. The film is taken to be this form of the crystal, though it may grow in another, or be amorphous. The clean slab has no moment in rev-vdW-DF2, but r²SCAN+rVV10 has a magnetic state that is 5 meV an atom lower, which isn't used.", "method": "Plane-wave PAW DFT. rev-vdW-DF2 made the structures and vibrations, from starts that learned potentials proposed, and r²SCAN+rVV10, optB88-vdW and RPBE are single points on those structures. optB88-vdW is close kin to rev-vdW-DF2, so their agreement shows little, and RPBE has no dispersion, so it binds large fragments too weakly. A star marks what is adsorbed. Each fragment is alone in its cell on a clean face, where a film that grows is crowded and rough. Energies are electronic, with no zero-point energy unless they say so. The slab is Al48Ti36, with its lowest 48 atoms held, in a cell of 1.37 nm² by 25 Å, with a dipole correction. Its k-mesh is 2×2 shifted for structures and 3×3 for energies, which are extrapolated from a Gaussian smearing of 0.2 eV. Each energy had a search for lower electronic states. rev-vdW-DF2's also tested for a magnet, and the other methods have spin only where it found one. Free molecules and solids were relaxed in rev-vdW-DF2 too, in cells and meshes of their own, and each method has one cutoff for them and the slab. Atoms count as bonded within 1.22 times the sum of their covalent radii plus 0.1 Å, and hollows of different stacking aren't told apart. Wavenumbers are with the slab held still, so by the reduced mass the stretch of a bond to one of its atoms is too low, by up to about half where that atom is much the lighter.", "search": "The learned potential PET-MAD relaxed 112 starts, which were made by docking it at random sites. It then tried 64 changes to the lowest. Another learned potential relaxed 144 more starts. DFT relaxed 2 of the proposed structures.", "known_errors": ["Against 9 binding energies of H, O and small molecules on Ru, Rh and Ir, derived from measurements, the mean absolute error was 0.33 eV (29% of the mean size) in rev-vdW-DF2, 0.49 (43%) in r²SCAN+rVV10, 0.33 (29%) in optB88-vdW and 0.29 (25%) in RPBE. In rev-vdW-DF2, all of them were too strong. RPBE's error is mostly that of NH₃ and two alkanes, which it binds too weakly or not at all. In rev-vdW-DF2, 7 differences between them of over 0.2 eV (0.61 on average) were 25% off, and 100% had the right sign. So rev-vdW-DF2 missed our pass mark (0.2 eV and 25%, with differences under 50% off and 85% right in sign). Trends between faces are barely tested. No measured case had a halogen, a precursor or a large ligand, or was on Mo or a compound.", "A random 75 early fragments were searched again, about three times as hard and from another seed. In rev-vdW-DF2 that found a state over 0.1 eV lower (3% of a mean formation energy) in 6 of them, by at most 0.8 eV. The larger ones among them had had about 50 to 65 starts on PET-MAD, where later ones have 112."], "first_starts_that_became_something_else_on_PET-MAD": {"CCHCC* + H*": 1, "cyclo[CCCHCH]*": 1, "cyclo[CCH(C)CH]*": 1}, "formation_energy_eV": {"reaction": "4 CH4(g) → CCHCHC* + 7 H2(g)", "rev-vdW-DF2": 3.98, "r²SCAN+rVV10": 4.58, "optB88-vdW": 3.94, "RPBE": 5.36, "range": "1.42 eV, 32% of their mean size (0.64 eV without RPBE)", "signs": "agree"}, "in_rev-vdW-DF2": {"bonded": "C to 2 Al and 2 Ti (×2)", "bonds_to_the_slab_Å": {"C1–Ti(s)": [2.05, 2.28], "C1–Al(s)": [2.09, 2.09], "C6–Ti(s)": [2.05, 2.28], "C6–Al(s)": [2.09, 2.09]}, "own_bonds_Å": {"C1–C2": 1.46, "C2–H3": 1.1, "C2–C4": 1.4, "C4–H5": 1.1, "C4–C6": 1.46}, "bader_charge_e": -3.61, "bader_charges_e": {"C1": -1.7, "C2": -0.13, "H3": 0.03, "C4": -0.13, "H5": 0.03, "C6": -1.7}, "work_function_eV": {"clean": 4.29, "with_it": 4.11}, "d_band_centre_of_the_bonded_atoms_when_clean_eV": 1.13, "largest_move_of_a_slab_atom_Å": 0.14, "wavenumbers_cm-1": "91 197 325 325 340 400 538 577 698 741 820 1021 1080 1139 1309 1335 2985 3002", "poses_and_their_eV_above_it_on_the_structures_mesh": [["C to 2 Al and 2 Ti (×2)", 0.0], ["C to 2 Al and 2 Ti (×2); C to 1 Al and 1 Ti; C to 1 Ti", 0.94]], "structure_Å": "C1 0.00 0.00 0.33; C2 -0.01 -0.71 1.60; H3 -0.01 -0.16 2.55; C4 -0.01 -2.11 1.60; H5 -0.01 -2.66 2.55; C6 0.00 -2.82 0.33; Ti(s) 0.00 -1.41 -1.46; Ti(s) 0.01 1.36 -1.21; Al(s) -2.07 0.03 0.05; Al(s) 2.07 0.01 0.05; Ti(s) -0.01 -4.18 -1.21; Al(s) -2.07 -2.83 0.05; Al(s) 2.07 -2.84 0.05"}, "run_times": ["a search for a fragment's poses with the learned potential PET-MAD (90 atoms): 501 s on 16 vCPUs (AMD EPYC).", "relaxations with a learned potential, and not DFT (90 atoms): 21 s on one shared H100.", "rev-vdW-DF2 relaxation of a slab, 3 runs (84 to 90 atoms): 24 to 70 s each on 16 vCPUs (AMD EPYC).", "rev-vdW-DF2 single point on a slab, with a search for lower electronic states, 3 runs (84 to 90 atoms): 22 to 277 s each on 16 vCPUs (AMD EPYC).", "r²SCAN+rVV10 single point on a slab, with a search for lower electronic states, 2 runs (84 to 90 atoms): 85 to 110 s each on 16 vCPUs (AMD EPYC).", "optB88-vdW single point on a slab, with a search for lower electronic states, 2 runs (84 to 90 atoms): 35 to 109 s each on 16 vCPUs (AMD EPYC, Intel Xeon).", "RPBE single point on a slab, with a search for lower electronic states, 2 runs (84 to 90 atoms): 26 to 53 s each on 16 vCPUs (AMD EPYC).", "rev-vdW-DF2 force constants of an adsorbate by finite differences in the DFT code (90 atoms): 703 s on 16 vCPUs (Intel Xeon)."]}